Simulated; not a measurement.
{"series": "on bare Ir(111): first L is adsorbed alone; and in this step it breaks at its C–H bond", "what_changes": "the ligand L", "about": "These values are gathered from the members' own records, and the series may have further members that aren't given here. A pair of members is compared in the methods that have both. The methods disagree on it if two put it in opposite orders, each by more than any stated margin, and it's otherwise too close to tell if one is within that margin. Signs are counted likewise. A percentage is null where the mean size is within the margin. Agreement between methods doesn't show that they're right.", "quantities": [{"quantity": "the barrier from the lowest earlier minimum on the surface to the saddle, in eV", "methods_and_checks": ["Plane-wave PAW DFT on slabs in the DFT code, with no zero-point terms. A learned potential proposed the structures, r²SCAN+rVV10 converged them, and any other method is a single point on those. This sort of step passed our check against measurements. Against 3 measured barriers to breaking a C–H bond of an alkyl or of formate, on Cu and Al, with zero-point terms added, r²SCAN+rVV10 was off by 0.17 eV on average (16% of their mean size), and too low in each. On the same structures the error was 0.20 eV (19%) in rev-vdW-DF2, 0.23 eV (22%) in RPBE. Of 2 differences over 0.3 eV between those cases, r²SCAN+rVV10 had the right sign in 2, and was off by 0.21 eV (30%) on average. One reference rests on a desorption peak with an assumed prefactor, and no other bond or metal was checked. RPBE has no dispersion term, so can put a state that dispersion binds, as it does a large adsorbed molecule, far too high. The methods' agreement is therefore also counted without it."], "members": [{"member": "Cp", "r²SCAN+rVV10": 1.2, "rev-vdW-DF2": 1.2, "RPBE": 1.25}, {"member": "Et", "r²SCAN+rVV10": 0.45, "rev-vdW-DF2": 0.5, "RPBE": 0.65}, {"member": "Me", "r²SCAN+rVV10": 0.3, "rev-vdW-DF2": 0.38, "RPBE": 0.5}, {"member": "NMe₂", "r²SCAN+rVV10": 0.38, "rev-vdW-DF2": 0.42, "RPBE": 0.48}, {"member": "OMe", "r²SCAN+rVV10": 0.25, "RPBE": 0.28}]}, {"quantity": "the largest rise on the whole way from the reactants to the products, any desorption included, in eV", "methods_and_checks": ["Plane-wave PAW DFT on slabs in the DFT code, with no zero-point terms. A learned potential proposed the structures, r²SCAN+rVV10 converged them, and any other method is a single point on those. This sort of step passed our check against measurements. Against 3 measured barriers to breaking a C–H bond of an alkyl or of formate, on Cu and Al, with zero-point terms added, r²SCAN+rVV10 was off by 0.17 eV on average (16% of their mean size), and too low in each. On the same structures the error was 0.20 eV (19%) in rev-vdW-DF2, 0.23 eV (22%) in RPBE. Of 2 differences over 0.3 eV between those cases, r²SCAN+rVV10 had the right sign in 2, and was off by 0.21 eV (30%) on average. One reference rests on a desorption peak with an assumed prefactor, and no other bond or metal was checked. RPBE has no dispersion term, so can put a state that dispersion binds, as it does a large adsorbed molecule, far too high. The methods' agreement is therefore also counted without it."], "members": [{"member": "Cp", "r²SCAN+rVV10": 1.2, "rev-vdW-DF2": 1.2, "RPBE": 1.25}, {"member": "Et", "r²SCAN+rVV10": 0.45, "rev-vdW-DF2": 0.5, "RPBE": 0.65}, {"member": "Me", "r²SCAN+rVV10": 0.3, "rev-vdW-DF2": 0.38, "RPBE": 0.5}, {"member": "NMe₂", "r²SCAN+rVV10": 0.38, "rev-vdW-DF2": 0.42, "RPBE": 0.48}, {"member": "OMe", "r²SCAN+rVV10": 0.25, "RPBE": 0.28}]}, {"quantity": "the reaction energy, in eV", "methods_and_checks": ["Plane-wave PAW DFT on slabs in the DFT code, with no zero-point terms. A learned potential proposed the structures, r²SCAN+rVV10 converged them, and any other method is a single point on those. This sort of step passed our check against measurements. Against 3 measured barriers to breaking a C–H bond of an alkyl or of formate, on Cu and Al, with zero-point terms added, r²SCAN+rVV10 was off by 0.17 eV on average (16% of their mean size), and too low in each. On the same structures the error was 0.20 eV (19%) in rev-vdW-DF2, 0.23 eV (22%) in RPBE. Of 2 differences over 0.3 eV between those cases, r²SCAN+rVV10 had the right sign in 2, and was off by 0.21 eV (30%) on average. One reference rests on a desorption peak with an assumed prefactor, and no other bond or metal was checked. RPBE has no dispersion term, so can put a state that dispersion binds, as it does a large adsorbed molecule, far too high. The methods' agreement is therefore also counted without it."], "members": [{"member": "Cp", "r²SCAN+rVV10": 0.69, "rev-vdW-DF2": 0.69, "RPBE": 0.59}, {"member": "Et", "rev-vdW-DF2": -0.2, "RPBE": -0.02}, {"member": "Me", "r²SCAN+rVV10": -0.04, "rev-vdW-DF2": 0.05, "RPBE": 0.19}, {"member": "NMe₂", "r²SCAN+rVV10": -0.47, "rev-vdW-DF2": -0.39, "RPBE": -0.3}, {"member": "OMe", "r²SCAN+rVV10": -0.32, "rev-vdW-DF2": -0.24, "RPBE": -0.07}]}]}